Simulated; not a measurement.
{"material": "A free film of θ (C2/m) Al2O3 with (100) faces, 6 layers of cations thick, at -2% biaxial strain, bare", "series": ["A free film of θ (C2/m) Al2O3 with (100) faces, 6 layers of cations thick, bare. What changes is the strain."], "method": "Plane-wave PAW DFT in VASP 6.6.1, with static nuclei and a 600 eV cutoff, on a neutral periodic film of Al12O18 with 14 Å of vacuum and a dipole correction. It was cut from the crystal's r²SCAN+rVV10 structure (indexed on a cell of 11.771, 2.904 and 5.610 Å at 90.0°, 104.0° and 90.0°), with a face of 2.846 × 5.498 Å at 90.0°. Energies are on a 3×2 k-mesh that is shifted off Γ. Levels are on a 4×2 one with Γ, which can miss a band's edge, and so are HSE06's energies, as differences from r²SCAN+rVV10's. One-shot HSE06 is HSE06's energy and levels on r²SCAN+rVV10's orbitals, without self-consistency. There is no vibrational energy, substrate or electrode. The learned potential PET-MAD, with an electrostatic term of ours, relaxed 268 arrangements of a face on 2 cuts between the layers of cations, with the inside held, and then 10 whole films. It also relaxed 1 start made from the forms that like films take at another thickness or strain, in a smaller cell or in a like compound. With steps from PET-MAD, r²SCAN+rVV10 relaxed 1 structure. No larger cell was searched, and no other phase unless this film or a like one fell into it. Every atom was free, with no symmetry. The other functionals' values are single points on that structure and on its crystal's. By our own marks, a film keeps its phase if at most a twentieth of its middle layers' bonds break, as few are new, and as vectors they lie within 0.35 Å of the crystal's on average. A bond that moves by over 1.2 Å counts as broken.", "known_errors": ["r²SCAN+rVV10's bare surface energies, as means over Wulff shapes, against 17 measured on oxides, nearly all by calorimetry on powders: 28% off on average (our mark is 25%), and 7 are too large in size; the changes between them are 79% off (mark 50%), and 37 of 49 go the right way. This missed our marks. The measurements disagree too: monoclinic ZrO2 has 3.45 J/m² by its heat of solution (Radha et al., 2009), and 1.93 by that of adsorbing water (Drazin and Castro, 2015).", "r²SCAN+rVV10's shifts of the outer atoms, against 18 from diffraction on TiO2, Al2O3, MgO and ZnO: 64% off on average (our mark is 40%), and 12 are too large in size; 16 of 18 have the right sign. This missed our marks.", "The crystals' ionisation energies in HSE06, one-shot or self-consistent, against 9 from photoemission on oxides and GaN: 7% off on average (our mark is 10%), and 3 are too large in size; the changes between them are 71% off (mark 50%), and 24 of 27 go the right way. This missed our marks.", "A search with twice the effort, from another seed, found a lower form, by over 0.02 J/m², in 0 of 40 bare films that keep their phase. The largest gain was 0.00 J/m², or 0% of their mean surface energy.", "The records give the forms so found, but a film with no such start may have missed as much.", "In PBEsol, Quantum ESPRESSO's energies for each area differ from VASP's by 1.1% on average, in 82 of our bare films.", "On average over the 27 of our bare Al2O3 films that had both, one-shot HSE06 differs from self-consistent HSE06 by 0.2% in the energy for each area, +0.06 eV (+0.8%) in the ionisation energy and -0.01 eV (-0.2%) in the gap."], "thickness_at_the_crystal's_density_nm": 1.75, "r²SCAN+rVV10_phase": "Of the 28 bonds that its middle has as cut, it has broken 0, and it has made 0 new. As vectors they lie 0.02 Å from the crystal's. The coordination there is 4.9. So it keeps its phase.", "energies": {"about": "The film's energy over that of its crystal under the same strain, for the area of its two faces, so it's their mean.", "surface_energy_J_per_m2": {"r²SCAN+rVV10": 0.923, "r²SCAN": 0.714, "PBEsol": 0.652, "LDA": 0.841, "one-shot HSE06": 0.587, "HSE06": 0.586, "spread_as_percent_of_the_main_value": 37}, "the_compound's_usual_phase": "α (corundum, R-3c)", "the_film's_energy_over_that_phase's_crystal_meV_per_cation": {"r²SCAN+rVV10": 247.7, "r²SCAN": 194.2, "PBEsol": 230.1, "LDA": 279.9, "one-shot HSE06": 163.4, "HSE06": 162.9}, "its_own_crystal's_part_of_that_meV_per_cation": {"r²SCAN+rVV10": 97.6, "r²SCAN": 78.0, "PBEsol": 124.0, "LDA": 143.1, "one-shot HSE06": 67.9, "HSE06": 67.6}}, "r²SCAN+rVV10_stress": {"about": "The film's stress beyond its crystal's, as the mean of its two faces. It's positive where a face would shrink, and x is along the cell's first axis.", "surface_stress_N_per_m": {"xx": 3.91, "yy": 1.57, "xy": 0.0}, "the_crystal's_own_GPa": {"xx": -7.93, "yy": -6.52, "xy": 0.0}}, "levels_eV": {"the_top's_vacuum_over_the_bottom's": {"r²SCAN+rVV10": 0.0, "r²SCAN": 0.0, "PBEsol": 0.0, "LDA": 0.0, "HSE06": 0.0}, "about_the_edges": "Against the vacuum beside each face. The film's own edges are its last filled and first empty levels, wherever in the film they lie. The crystal's edges are those of the bulk, placed by the mean potential at the middle layers' cations, so they leave out surface states and confinement.", "the_film's_own_edges": {"r²SCAN+rVV10": {"top": {"ionisation_energy": 7.24, "electron_affinity": 1.77}, "bottom": {"ionisation_energy": 7.24, "electron_affinity": 1.77}, "gap": 5.46}, "one-shot HSE06": {"top": {"ionisation_energy": 8.09, "electron_affinity": 1.66}, "bottom": {"ionisation_energy": 8.09, "electron_affinity": 1.66}, "gap": 6.42}, "HSE06": {"top": {"ionisation_energy": 8.03, "electron_affinity": 1.59}, "bottom": {"ionisation_energy": 8.03, "electron_affinity": 1.59}, "gap": 6.44}}, "the_crystal's_edges": {"r²SCAN+rVV10": {"top": {"ionisation_energy": 7.14, "electron_affinity": 1.35}, "bottom": {"ionisation_energy": 7.13, "electron_affinity": 1.35}, "gap": 5.79}, "one-shot HSE06": {"top": {"ionisation_energy": 7.98, "electron_affinity": 1.18}, "bottom": {"ionisation_energy": 7.98, "electron_affinity": 1.18}, "gap": 6.81}, "HSE06": {"top": {"ionisation_energy": 7.93, "electron_affinity": 1.08}, "bottom": {"ionisation_energy": 7.93, "electron_affinity": 1.07}, "gap": 6.85}}}, "r²SCAN+rVV10_structure": {"about": "Coordinations are Hoppe's effective ones, with their weighted bond lengths. An anion's charge is Bader's, with its hydrogens'. A face's anions are those down to 1.2 Å under its outer layer of cations.", "space_group_within_0.05_A": "P2/m", "its_cut_leaves_two_like_faces": true, "the_crystal": {"coordination": 4.9, "bond_A": 1.839, "bader_charge_e": 2.5, "anions": ["4 O on 3 cations at 1.80 Å, -1.66 e", "2 O on 4 cations at 1.91 Å, -1.68 e"]}, "layers_of_cations_from_the_top": {"coordination": [4.5, 4.9, 4.9, 4.9, 4.9, 4.5], "bond_A": [1.824, 1.836, 1.839, 1.839, 1.836, 1.824], "bader_charge_e": [2.49, 2.5, 2.5, 2.5, 2.5, 2.49]}, "spacings_between_them_A": [2.877, 2.934, 2.882, 2.934, 2.876], "their_changes_from_the_crystal's_percent": [-0.2, -0.5, 0.0, -0.5, -0.2], "each_face's_anions_and_any_foreign_ones_inside": {"top": ["2 O on 3 cations at 1.85 Å, -1.66 e"], "bottom": ["2 O on 3 cations at 1.85 Å, -1.66 e"]}, "cell_A": [[2.846, 0.0, 0.0], [0.0, 5.498, 0.0], [0.0, 0.0, 29.7]], "fractional_positions": {"O": "0.5007 0.7225 0.7635; 0.5006 0.2813 0.7626; 0.0007 0.9974 0.6985; 0.0006 0.5072 0.6934; 0.5007 0.2248 0.6321; 0.5006 0.7726 0.6280; 0.0007 0.9824 0.5682; 0.0007 0.5271 0.5638; 0.5007 0.2436 0.5009; 0.5007 0.7613 0.4991; 0.0007 0.4779 0.4362; 0.0007 0.0226 0.4318; 0.5007 0.2324 0.3720; 0.5007 0.7803 0.3679; 0.0007 0.4979 0.3066; 0.0007 0.0077 0.3014; 0.5007 0.7239 0.2374; 0.5007 0.2826 0.2365", "Al": "0.0006 0.5026 0.7548; 0.5006 0.0007 0.7335; 0.5006 0.5010 0.6599; 0.0007 0.0131 0.6347; 0.5007 0.7417 0.5621; 0.0007 0.2517 0.5349; 0.0007 0.7533 0.4651; 0.5007 0.2632 0.4379; 0.0007 0.9919 0.3653; 0.5007 0.5040 0.3401; 0.5007 0.0045 0.2665; 0.0007 0.5026 0.2452"}}, "run_times": ["a crystal's r²SCAN+rVV10 relaxation in VASP, with steps from PET-MAD, 2 runs (10 atoms): 383 to 394 s each on 16 vCPUs (AMD EPYC, Intel Xeon).", "a search of the faces with the learned potential PET-MAD, 2 runs (30 atoms): 78 to 112 s each on 16 vCPUs (AMD EPYC).", "a film's r²SCAN+rVV10 relaxation in VASP, with steps from PET-MAD (30 atoms): 337 s on 16 vCPUs (Intel Xeon).", "relaxations with the learned potential PET-MAD (30 atoms): 30 s on 8 vCPUs (Intel Xeon).", "a film's single points in VASP, in r²SCAN+rVV10, r²SCAN, PBEsol and the LDA, with Bader's charges by critic2 (30 atoms): 227 s on 16 vCPUs (Intel Xeon).", "a film's one-shot HSE06 single point in VASP, after one in r²SCAN+rVV10 (30 atoms): 214 s on 16 vCPUs (AMD EPYC).", "a film's HSE06 single point in VASP, after one in r²SCAN+rVV10 (30 atoms): 521 s on 32 vCPUs (Intel Xeon).", "a crystal's single points in VASP, in r²SCAN+rVV10, r²SCAN, PBEsol and the LDA, with Bader's charges by critic2, 3 runs (10 atoms): 132 to 185 s each on 8 vCPUs (AMD EPYC, Intel Xeon).", "a crystal's one-shot HSE06 single point in VASP, after one in r²SCAN+rVV10, 4 runs (10 atoms): 67 to 212 s each on 8 vCPUs (AMD EPYC, Intel Xeon).", "a crystal's HSE06 single point in VASP, after one in r²SCAN+rVV10, 2 runs (10 atoms): 244 to 283 s each on 16 vCPUs (AMD EPYC).", "a crystal's single points in VASP, in r²SCAN+rVV10, r²SCAN, PBEsol and the LDA, with Bader's charges by critic2 (10 atoms): 132 s on 16 vCPUs (AMD EPYC).", "a crystal's HSE06 single point in VASP, after one in r²SCAN+rVV10, 2 runs (10 atoms): 512 to 780 s each on 32 vCPUs (AMD EPYC).", "a crystal's r²SCAN+rVV10 relaxation in VASP, with steps from PET-MAD (10 atoms): 409 s on 8 vCPUs (AMD EPYC)."]}